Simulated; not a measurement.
{"formula": "La3AgSnS7", "space_group": "P6_3", "property": "surface energy and band edges", "of": {"face": "(1 1 -2 0)", "termination": "half a plane of Ag2Sn2S2, with 2 S at 0.34 Å beneath it as cut"}, "method": {"name": "r²SCAN on a slab, with HSE06 for the band edges that are marked so", "program": "dft", "known_error": "In our tests on ten faces, ionisation energies were on average 0.4 eV off in HSE06 and 0.8 in r²SCAN, and up to 1.1 and 1.7 too low (MgO), and seven faces' affinities 0.3 and 0.4 eV off on average, and up to 0.9 and 1.2; the surface energy is untested."}, "notes": ["The band edges are the crystal's own, and leave out the face's states in the gap.", "The cut leaves half of one plane on each side, and a face that ends in a whole plane can have very different values.", "The cut breaks 9.1 La–S (2.94 to 3.06 Å), 3.6 Sn–S (2.36 to 2.41 Å) and 1.8 Ag–S (2.46 Å) bonds per nm², besides 3.6 Ag–La (3.32 Å) and 1.8 Ag–Ag (3.02 Å) contacts, for the two new faces together.", "The slab is bare and stoichiometric. A learned potential (PET-OMat) chose its cut and starting positions, from which r²SCAN relaxed it, with its middle held. A reconstruction may have been missed.", "The values leave out spin–orbit coupling.", "The remaining notes are on the crystal's structure and ground state.", "r²SCAN puts Cu's and Ag's filled d levels too high, so such a compound's gap is typically 0.6 to 1.1 eV too narrow, and can close."], "caution": "Some of these results are doubtful; see the notes after them.", "structure": {"cell": {"a": 10.486, "c": 6.049}, "sites": [["Ag", "2a", 0, 0, 0], ["La", "6c", 0.1311, 0.359, 0.0654], ["Sn", "2b", "1/3", "2/3", 0.6435], ["S", "2b", "1/3", "2/3", 0.2541], ["S", "6c", 0.0953, 0.5788, 0.8108], ["S", "6c", 0.1003, 0.2664, 0.5392]], "relaxed_in": "r²SCAN", "starting_structure": "a calculated one from the Materials Project", "slab": {"atoms": 72, "thickness_A": 15.7, "surface_cell": {"a": 6.05, "b": 18.16, "gamma": 90.0}}}, "values": {"surface_energy_J_per_m2": 0.81, "ionisation_energy_eV": 5.75, "electron_affinity_eV": 3.35, "ionisation_energy_hse06_eV": 6.09, "electron_affinity_hse06_eV": 3.12, "gap_at_face_eV": 1.97, "filled_surface_states_above_valence_top_eV": 0.43, "tensile_surface_stress_averaged_over_directions_N_per_m": 1.2, "outer_atoms_move_out_from_slab_middle_A": {"Ag": -0.13, "S": -0.22, "Sn": -0.82}}, "ground_state": {"method": "r²SCAN", "program": "dft", "energy_above_hull_meV_per_atom": 0, "magnetic_order": "none"}, "notes_on_the_results": {"notes": ["Relaxing forms new S–S bonds of 2.10 Å.", "It moves S atoms by up to 1.4 Å, so the values are of a face that has rearranged, and may no longer end as it was cut.", "Another cut of this face gives 0.79 J/m²."]}, "run_times": {"this_property": ["The learned potential PET-OMat, first guess at the structure, which DFT may not use (24 atoms): 8 s on 4 vCPUs (Intel Xeon).", "The learned potential PET-OMat, screening and relaxations of candidate slabs, 4 runs (at most 128 atoms): from 1.9 min (1 face) to 10 min (13 faces) on 16 vCPUs (AMD EPYC), summing to 17 min.", "r²SCAN relaxation in a fixed cell, 11 runs (cell with vacuum): from 17 s (48 atoms, 4 k-points, 6 steps) to 2.0 min (72 atoms, 3 k-points, 6 steps) on 16 vCPUs, summing to 9.9 min.", "r²SCAN single point, 24 runs: from 8 s (48 atoms, 4 k-points, cell with vacuum) to 6.3 min (96 atoms, 30 k-points, cell with vacuum) on 16 vCPUs, summing to 40 min.", "r²SCAN single point, 7 runs: from 28 s (24 atoms, 16 k-points) to 66 s (48 atoms, 2 k-points, cell with vacuum) on 4 vCPUs (Intel Xeon), summing to 6.3 min.", "r²SCAN single point (144 atoms, 18 k-points, cell with vacuum): 6.3 min on 32 vCPUs (Intel Xeon).", "r²SCAN single point with band energies, 5 runs (72 atoms, cell with vacuum): from 70 s to 5.2 min (both of those: 8 k-points, bands at 10 k-points) on 16 vCPUs, summing to 18 min.", "r²SCAN single point with band energies, 2 runs (24 atoms, bands at 1 k-point): 41 s (16 k-points) and 52 s (36 k-points) on 4 vCPUs (Intel Xeon).", "HSE06 single point with band energies (24 atoms, 36 k-points, bands at 5 k-points): 58 s on 32 vCPUs (AMD EPYC).", "HSE06 single point, 5 runs (48 atoms, cell with vacuum): from 87 s (2 k-points) to 2.9 min (4 k-points) on 16 vCPUs (Intel Xeon), summing to 11 min.", "Together these used 30 vCPU-hours.", "These runs were for 8 cuts of its faces together."]}}